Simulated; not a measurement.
{"step": "Ir(CH2CHCH2)(CO)3* + H* → Ir(CO)3* + CH3CHCH2*", "face": "Ir(211)", "about": "Part of a network of reactions for the thermal atomic layer deposition of Ir on itself. The slab was cut from the crystal at rev-vdW-DF2's lattice (a = 3.859 Å), and is 8.5 Å thick, with its lowest 50% of atoms held. It has (111) terraces three atoms wide, between (100) steps. In rev-vdW-DF2's tests of this slab with Cl, CO and an adatom, a finer k-mesh than the energies' moved an energy of adsorption by up to 0.008 eV (0.4%), a wider cell (where the site was the same) by 0.009 eV (0.5%), and more held layers by 0.02 eV (1.2%), where the percentages are of those energies' mean size.", "method": "Plane-wave PAW DFT in our DFT code. rev-vdW-DF2 made the structures and vibrations, from starts that learned potentials proposed, and r²SCAN+rVV10, optB88-vdW and RPBE are single points on those structures. optB88-vdW is close kin to rev-vdW-DF2, so their agreement shows little, and RPBE has no dispersion, so it binds large fragments too weakly. A star marks what is adsorbed. Each fragment is alone in its cell on a clean face, where a film that grows is crowded and rough. Energies are electronic, with no zero-point energy unless they say so. The slab is Ir120, with its lowest 60 atoms held, in a cell of 1.82 nm² by 27.5 Å, with a dipole correction. Its k-mesh is 2×2 shifted for structures and 2×2 shifted for energies, which are extrapolated from a Gaussian smearing of 0.2 eV. Each energy had a search for lower electronic states. rev-vdW-DF2's also tested for a magnet, and the other methods have spin only where it found one. Wavenumbers are with the slab held still, so by the reduced mass the stretch of a bond to one of its atoms is too low, by up to about half where that atom is much the lighter. Reactants and products are each at their lowest found, and apart, from runs that aren't among those timed here. For a metal complex that any cycle doses, a whole silane, H2, O2, O3 and N2O, that is only among the forms in which it lands from the gas. Atoms count as bonded within 1.22 times the sum of their covalent radii plus 0.1 Å, and hollows of different stacking aren't told apart.", "search": "The learned potential PET-MAD began 64 scans, and refined the lowest. Another learned potential climbed from 32 copies of the lowest tops. A second search began from a low pose of Ir(CH2CHCH2)(CO)3* that DFT had relaxed. DFT tried 2 of the lowest paths, and a lower one may exist. Moves between sites and conformers are taken to be faster than the step. One calculator jumped between all these structures, which is the likely cause of any warning on its trajectory's energy.", "known_errors": ["Against 15 barriers of small molecules on Ru, Rh, Ir and NiAl, derived from measurements (three are those of functionals that match molecular beams, one of them RPBE), the mean absolute error was 0.41 eV (46% of the mean size) in rev-vdW-DF2, 0.50 (55%) in r²SCAN+rVV10, 0.35 (39%) in optB88-vdW and 0.16 (18%) in RPBE. On average rev-vdW-DF2 put the 7 from the gas 0.56 eV (77%) too low, the 5 splittings on the surface 0.29 eV (31%) too low and the 3 recombinations 0.28 eV (22%) too high. In rev-vdW-DF2, 29 differences between them of over 0.2 eV (0.87 on average) were 58% off, and 86% had the right sign. So rev-vdW-DF2 missed our pass mark (0.2 eV and 25%, with differences under 50% off and 85% right in sign). RPBE met it. Trends between faces are barely tested. No measured case had a halogen, a precursor or a large ligand, or was on Mo or a silicide.", "In all 26 whole reactions that were checked against tabulated enthalpies (of metal halides, carbonyls and RuO₄), all four methods put the way from the gaseous precursor to the film too far uphill, by a mean 1.6 to 1.9 eV a molecule (47% to 57% of the mean size). Their spread doesn't show this error, and how it's shared among the steps is unknown.", "A random 162 steps were searched again on PET-MAD alone, about three times as hard and from another seed. In rev-vdW-DF2 its top was over 0.1 eV lower (about 14% of a typical barrier) in 24, and that much higher in 11. Only 10 of the lower ones were converged saddles that lead to the products, and those were at most 0.5 eV lower.", "As a test of the program alone, VASP made r²SCAN+rVV10 single points on the same structures for 1099 steps of smaller fragments without spin. Its barriers differed from our DFT code's by a mean 0.004 eV (0.6% of their mean size), and by at most 0.03."], "outcome": "On the lowest proposed path DFT couldn't converge this step's saddle, so the barrier is only an estimate, which may be too high or too low. The top is no stationary point: DFT relaxed it with its reacting coordinates held where PET-MAD's path was highest, and with springs on any other bond within the adsorbate that was about to part. Its distances from the slab were held too, as a first relaxation slid away from that point or was otherwise unsound. ", "reaction_energy_eV": {"rev-vdW-DF2": -1.09, "r²SCAN+rVV10": -1.02, "optB88-vdW": -1.14, "RPBE": -1.58, "range": "0.56 eV, 46% of their mean size (0.12 eV without RPBE)", "signs": "agree"}, "in_rev-vdW-DF2": {"apart": {"Ir(CH2CHCH2)(CO)3*": "Ir to 4 Ir; C to 2 Ir; C to 1 Ir (×4)", "H*": "H to 2 Ir", "Ir(CO)3*": "Ir to 5 Ir; C to 1 Ir (×2)", "CH3CHCH2*": "C to 1 Ir (×2)"}, "at_the_top": {"bonds_to_the_slab_Å": {"Ir1–Ir(s)": [2.65, 2.71, 2.81], "C2–Ir(s)": [2.16], "C7–Ir(s)": [2.15], "C10–Ir(s)": [2.07], "C14–Ir(s)": [2.01], "H16–Ir(s)": [1.64]}, "own_bonds_Å": {"C2–C5": 1.44, "C5–C7": 1.43, "Ir1–C10": 1.96, "C10–O11": 1.19, "Ir1–C12": 1.87, "C12–O13": 1.16, "Ir1–C14": 2.04, "C14–O15": 1.18}, "bader_charge_e": -0.42, "bader_charges_e": {"Ir1": 0.36, "C2": -0.11, "C5": -0.06, "C7": -0.12, "C10": 0.8, "O11": -1.1, "C12": 0.91, "O13": -1.09, "C14": 0.81, "O15": -1.07}, "work_function_eV": {"clean": 5.53, "with_it": 5.59}, "d_band_centre_of_the_bonded_atoms_when_clean_eV": -2.0, "largest_move_of_a_slab_atom_Å": 0.22, "wavenumbers_cm-1": "392i 30 37 46 60 72 78 82 103 127 160 215 234 262 338 375 381 389 396 412 423 462 469 490 504 517 532 725 746 899 942 956 979 1014 1181 1218 1361 1412 1446 1720 1793 1969 1982 2931 2978 2986 3027 3062"}}, "notes": ["Whatever has over nine atoms other than H is in a wider cell than the rest. Each energy is taken against its own cell's clean slab."], "run_times": ["a search for a fragment's poses with the learned potential PET-MAD (135 atoms): 3,996 s on 16 vCPUs (Intel Xeon).", "a search for a step's saddles with the learned potential PET-MAD, 2 runs (136 atoms): 5,806 to 8,327 s each on 16 vCPUs (AMD EPYC, Intel Xeon).", "rev-vdW-DF2 search for a saddle and its ends in our DFT code, with the learned potential PET-MAD choosing the steps, 2 runs (136 atoms): 4,889 to 23,013 s each on 16 vCPUs (AMD EPYC, Intel Xeon).", "rev-vdW-DF2 relaxation of a slab in our DFT code (120 atoms): 117 s on 16 vCPUs (AMD EPYC).", "rev-vdW-DF2 single point on a slab in our DFT code, with a search for lower electronic states, 3 runs (120 to 136 atoms): 104 to 758 s each on 16 vCPUs (AMD EPYC, Intel Xeon).", "r²SCAN+rVV10 single point on a slab in our DFT code, with a search for lower electronic states, 2 runs (120 to 136 atoms): 311 to 891 s each on 16 vCPUs (AMD EPYC, Intel Xeon).", "optB88-vdW single point on a slab in our DFT code, with a search for lower electronic states, 2 runs (120 to 136 atoms): 120 to 185 s each on 16 vCPUs (AMD EPYC, Intel Xeon).", "RPBE single point on a slab in our DFT code, with a search for lower electronic states, 2 runs (120 to 136 atoms): 76 to 80 s each on 16 vCPUs (AMD EPYC).", "searches for saddles and their ends with a learned potential, and not DFT (136 atoms): 37 s on one shared H100.", "rev-vdW-DF2 relaxation of a held top in our DFT code, with the learned potential PET-MAD choosing the steps (136 atoms): 336 s on 16 vCPUs (AMD EPYC).", "rev-vdW-DF2 force constants of an adsorbate by finite differences in our DFT code, 3 runs (136 atoms): 1,493 to 3,793 s each on 16 vCPUs (AMD EPYC, Intel Xeon)."]}